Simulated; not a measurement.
{"formula": "SrCeVO4", "space_group": "I4mm", "property": "band gap", "method": {"name": "HSE06, without phonons or spin–orbit coupling", "program": "dft", "known_error": "In our tests on 44 magnetic insulators of 3d metals, HSE06 missed the measured gap, mostly an edge of absorption, by 0.7 eV on average, and was usually too wide."}, "notes": ["Whether the gap is direct is judged in the zone of the magnetic cell, which is twice as large as the crystal's primitive cell and folds its bands.", "HSE06 can hold up moments and open a false gap in a compound that is really a metal, as many with one d electron or a mixed valence are.", "The remaining notes are on the crystal's structure and ground state.", "r²SCAN+U can choose the wrong magnetic order, or give one to a crystal that really has none."], "caution": "The crystal's structure or ground state is in some doubt; see the notes after the results.", "values": {"band_gap_eV": 2.0, "gap_type": "indirect", "least_direct_gap_eV": 2.05, "sizes_of_the_largest_moments_within_atomic_spheres_μB": {"V": 1.44, "Ce": 0.93}}, "structure": {"cell": {"a": 3.856, "c": 12.618}, "sites": [["Sr", "2a", 0, 0, 0], ["Ce", "2a", 0, 0, 0.2878], ["V", "2a", 0, 0, 0.6419], ["O", "2a", 0, 0, 0.469], ["O", "2a", 0, 0, 0.8091], ["O", "4b", 0, 0.5, 0.1479]], "relaxed_in": "r²SCAN+U (U = 1 eV on Ce and 1 eV on V)", "starting_structure": "a calculated one from the Alexandria database"}, "ground_state": {"method": "r²SCAN+U", "program": "dft", "energy_above_hull_meV_per_atom": 7, "band_gap_eV": 0.43, "magnetic_order": "antiferromagnetic"}, "notes_on_the_results": {"notes": ["HSE06 was started in more than one way, since it can stay in whichever state of an open shell it begins with.", "The run that is given began from a filling of the orbitals that a search in PBEsol+U had found, with a U on the d or f orbitals in its semilocal first stage alone.", "It ends 0.7 meV per atom below the state that HSE06 reaches from r²SCAN+U's moments alone, on the same structure.", "Another state of the electrons lies only 0.7 meV per atom above this one in HSE06, and has a gap of about 1.9 eV, so the result hangs on a very small difference in energy.", "The remaining notes are on the crystal's structure and ground state.", "The crystal lies 7 meV per atom above another structure of this formula, one built by analogy with a form of SrLaVO₄, in space group Aem2.", "An order of the f orbitals strains the crystal by up to 0.4% and shifts atoms by up to 0.05 Å, which is averaged out in the structure that is given."]}, "run_times": {"this_property": ["HSE06 single point with band energies, 2 runs (14 atoms, 36 k-points, bands at 3 k-points, spin-polarised): 3.2 to 8.4 min each on 16 vCPUs (Intel Xeon).", "PBEsol+U single point (14 atoms, 18 k-points, spin-polarised): 64 s on 4 vCPUs (Intel Xeon).", "PBEsol+U single point (14 atoms, 18 k-points, spin-polarised): 9 s on 16 vCPUs (Intel Xeon).", "PBEsol+U search for the lowest filling of the orbitals (14 atoms, 18 k-points, spin-polarised, light settings): 2.5 min on 4 vCPUs (Intel Xeon).", "Together these used 3.4 vCPU-hours."]}}